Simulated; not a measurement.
{"formula": "KBaMnO4", "space_group": "Pnma", "property": "orbital make-up of the electronic states", "method": {"name": "r²SCAN+U (U = 1.7 eV on Mn), with Löwdin's projections of the states", "program": "our DFT code", "known_error": "In our tests on eleven compounds of Cr to Ni, VASP's U, which acts on other orbitals than our DFT code's, gave the d states 1 to 9 points more of the valence edge, in one made the lowest empty state another band's, and moved the d states' centre up by up to 0.4 eV and the anion's p down by up to 0.6 in the five where those were compared, while another choice of orbitals often changes a share by 10 to 60% of itself."}, "notes": ["Our DFT code projects the states on free atoms' orbitals, made orthogonal by Löwdin's method, and our own script averages over energy, so counts and shares are approximate.", "A shell's centre is the mean energy of the middle 80% of its filled states, over all its element's atoms, and its marks are the means around their 10% and 90% points. Its count includes its share of the bonds, so a formally empty shell has one too.", "What a shell has below the lowest energy that is counted, as in the 2s bands of N, O and F, is left out, so its count can be short.", "Energies are from the valence-band top, and states are counted down to −12 eV, or −17 for K 3p and Ba 5p. A shell may have gaps between its marks, so its centre is a mean and needn't be a level. Weight in a distant band can pull a mark far out, and the centre too.", "The U lowers the filled states of the shell that it acts on and raises the empty ones, so these figures depend on its size.", "The shares of the highest filled and the lowest empty state are means over any states that are degenerate with them. Those within 0.3 eV can differ, since a flatter band nearby can outweigh that state.", "The rest of the states lies in shells that aren't named, such as most elements' outer s, or in no orbital, as between the atoms. Most metals' empty p shells aren't projected on, so their neighbours' counts and shares take in part of that weight.", "The empty d shell of Ba is projected on for the shares, and not for the counts.", "The d shell of Ba is wide enough to take in part of the neighbours' states, so its weight in the filled states can be too high.", "These states are calculated without spin–orbit coupling, which would split Ba 5p.", "The remaining notes are on the crystal's structure and ground state.", "In our tests on oxides, the gap in r²SCAN with a U missed measured ones by 0.5 eV on average, and was about as often too wide as too narrow.", "r²SCAN+U can choose the wrong magnetic order, or give one to a crystal that really has none."], "caution": "The crystal's structure or ground state is in some doubt; see the notes after the results.", "values": {"filled_shells": {"K 3p": {"electrons_per_atom": 6.0, "centre_eV": -12.95, "lower_mark_eV": -13.0, "upper_mark_eV": -12.9}, "Ba 5p": {"electrons_per_atom": 5.9, "centre_eV": -11.24, "lower_mark_eV": -11.4, "upper_mark_eV": -10.2}, "Mn 3d": {"electrons_per_atom": 4.8, "centre_eV": -4.41, "lower_mark_eV": -5.7, "upper_mark_eV": -1.0}, "O 2p": {"electrons_per_atom": 5.0, "centre_eV": -2.96, "lower_mark_eV": -4.8, "upper_mark_eV": -1.2}}, "shares_within_0.3_eV_of_the_valence_band_top_percent": {"O 2p": 63, "Mn 3d": 33, "Ba 5d": 2, "the rest": 3}, "shares_within_0.3_eV_of_the_conduction_band_bottom_percent": {"Mn 3d": 50, "O 2p": 40, "Ba 5d": 3, "the rest": 7}, "shares_of_the_highest_filled_state_percent": {"O 2p": 66, "Mn 3d": 31, "the rest": 3}, "shares_of_the_lowest_empty_state_percent": {"Mn 3d": 53, "O 2p": 35, "Ba 5d": 4, "the rest": 8}, "other_spins_edge_below_the_valence_band_top_eV": 1.26, "other_spins_edge_above_the_conduction_band_bottom_eV": 0.78, "top_and_bottom_have_opposite_spins": false}, "structure": {"cell": {"a": 7.779, "b": 5.802, "c": 10.285}, "sites": [["K", "4c", 0.1584, 0.25, 0.0807], ["Ba", "4c", 0.4906, 0.25, 0.8072], ["Mn", "4c", 0.2327, 0.25, 0.4184], ["O", "4c", 0.0156, 0.25, 0.4189], ["O", "4c", 0.3047, 0.25, 0.5743], ["O", "8d", 0.197, 0.51, 0.8428]], "relaxed_in": "r²SCAN+U (U = 1.7 eV on Mn)", "starting_structure": "a calculated one from the Materials Project"}, "ground_state": {"method": "r²SCAN+U", "program": "our DFT code", "energy_above_hull_meV_per_atom": 0, "magnetic_order": "ferromagnetic", "kind_of_order_is_decided_in_this_method": false}, "notes_on_the_results": {"notes": ["The highest energy at which K 3p holds most of the states is −12.83 eV, and the next band begins 1.35 eV above that. The highest energy at which Ba 5p holds most of the states is −11.08 eV, and the next band begins 5.30 eV above that.", "The remaining notes are on the crystal's structure and ground state.", "The magnetic order is undecided, since the lowest states are too close to rank with confidence.", "The gap depends on the order: in r²SCAN+U and on the same k-points, another state, with opposed spins and no net moment, has a gap that is 0.11 eV wider.", "The electrons with a U may settle in several states, and this is the lowest that a search found in this cell."]}, "run_times": {"this_property": ["Our DFT code, r²SCAN+U single point with density of states, 2 runs (28 atoms, 60 k-points, 420-point k-mesh for the density of states, spin-polarised): 2.2 to 2.3 min each on 16 vCPUs (AMD EPYC).", "Of these, the runs added for the analysis of the shells (methods run: r²SCAN+U) used 36 vCPU-minutes.", "Of these, the runs added for the analysis of the band edges (methods run: r²SCAN+U) used 35 vCPU-minutes.", "A calculation may also rest on runs that weren't added for it."]}}